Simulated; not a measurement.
{"formula": "Cr2Pt9In", "space_group": "P4/mmm", "property": "magnetic ground state among collinear orders", "method": {"name": "r²SCAN", "program": "dft", "known_error": "On metals of V to Ni other than oxides and halides in our tests, it told rightly whether a magnet has a net moment or is an antiferromagnet in 82 of 96, made strong magnets' net moments 14% too large on average, and gave moments to 13 of 22 that have no magnetic order. Its competing phases and elements may have used any of our builds. Put on one zero, their energies agreed within 0.13 meV per atom in nine of ten, but about one magnetic run in fifty ended in another state."}, "notes": ["The moments are spins alone, and a site's is that within a sphere whose radius is about 0.4 of its atom's shortest bond.", "A label such as Pt2 counts that element's sites, in the structure's order.", "The values with spin–orbit coupling rest on a further run, with no atom moved and the spins started along c. All the others leave it out.", "Plain r²SCAN's moments in the antiferromagnetic metals that we tested were about right where the measured ones are large, but 1 to 2 μB too high where those are about 2 μB or less. Plain r²SCAN also gives moments, small or large, to many metals that have no magnetic order."], "caution": "Some of these results are doubtful; see the notes after them.", "structure": {"cell": {"a": 3.938, "c": 11.821}, "sites": [["Cr", "2g", 0, 0, 0.3377], ["Pt", "1c", 0.5, 0.5, 0], ["Pt", "2e", 0, 0.5, 0.5], ["Pt", "2h", 0.5, 0.5, 0.3372], ["Pt", "4i", 0, 0.5, 0.1755], ["In", "1a", 0, 0, 0]], "relaxed_in": "r²SCAN", "starting_structure": "a calculated one from the Alexandria database"}, "values": {"magnetic_order": "antiferromagnetic", "kind_of_order_is_decided_in_this_method": false, "net_moment_μB_per_formula_unit": 0.0, "site_moments_μB": {"Cr": [3.12, -3.12], "Pt2": [0.04, -0.04, 0.0], "Pt4": 0.0}, "with_spin_orbit": {"sizes_of_spin_moments_μB": {"Cr": 3.11}}, "without_it_on_the_same_k_points": {"sizes_of_spin_moments_μB": {"Cr": 3.12}}, "list_of_orders": [{"order": "the ground state's order (spins opposed in none of the Cr–Cr pairs at 3.84 Å, 1/4 at 3.93 Å and none at 8.01 Å)", "energy_meV_per_magnetic_atom": -2.4}, {"order": "parallel spins", "energy_meV_per_magnetic_atom": 0}, {"order": "spins opposed in none of the Cr–Cr pairs at 3.84 Å, none at 3.93 Å and all at 8.01 Å", "energy_meV_per_magnetic_atom": 5.4}, {"order": "spins opposed in all of the Cr–Cr pairs at 3.84 Å, all at 3.93 Å and all at 8.01 Å", "energy_meV_per_magnetic_atom": 20}]}, "ground_state": {"method": "r²SCAN", "program": "dft", "energy_above_hull_meV_per_atom": 0}, "notes_on_the_results": {"notes": ["By their coarse meshes of k-points, the list's energies can be several meV off.", "The magnetic order is undecided, since the lowest states are too close to rank with confidence. One of them has a net moment of 5.9 μB per formula unit, and the values are for another. Spins are parallel out to 3.84 Å, and opposed in 1/4 of the Cr–Cr pairs at 3.94 Å and in 1/4 at 5.50 Å. The spins form (100) layers 3.9 Å apart, two up and two down.", "This is the lowest state found from 13 collinear starts. The list's distances and energies, per Cr, are from rougher runs with fewer k-points, on the structure relaxed from parallel spins. With the two compared states relaxed and with the full k-points, this state lies 3.6 meV per Cr below parallel spins. The list leaves out further states, from +20 up.", "In its magnetic order, a distortion shifts atoms by up to 0.03 Å, which is averaged out in the structure that is given."]}}